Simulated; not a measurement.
{"material": "Fd-3m TiW(111) [bcc (111)] on I4/mmm NbPd₃(101)", "family": "joints between two conductors", "design": {"substrate": "NbPd3", "film": "TiW", "fit": 1}, "method": "One abrupt interface between two stoichiometric slabs in vacuum, at 0 K, with the film strained to the substrate. Indices are on the axes of each space group's standard setting. Each crystal was relaxed beforehand in r²SCAN+rVV10 in VASP. The learned potential PET-MAD ranked its faces and endings, and with D3 chose the arrangement, and but for magnetic metals and some other magnets set the film's thinning and inner displacements and each slab's far face, which DFT holds as they are. r²SCAN+rVV10 in our DFT code (PAW, 480 eV, dipole correction) relaxed up to 6 Å on each side of the interface, and the same atoms of each slab alone, for up to three pairs of endings. The values are those of the pair with the highest work of separation less the cost of its two cuts, which is the potential's less what the bare slabs gain in DFT. That pair's bare substrate is then looked up in a table, made once beforehand, of the slabs that this library's calculations relaxed for the same cut of that face. The lowest in the same cell and on the same k-mesh is taken, unless one on another mesh, or in a smaller cell that tiles this one, is clearly lower. Any with more paired anions is passed over. The table's slab is run as it stands, in this cell and on this k-mesh, and here it's 0.13 J/m² lower than the search's own. So the work of separation, the substrate's bare levels and the contact potential are that slab's. The bare film is the search's own, and may not be its lowest.", "check_against_measurements": {"summary": "The works were compared with published values for 30 pairs. The 6 pairs of solid elements, whose values rest on estimated surface energies, were 0.27 J/m² off (root mean square), but the 24 of a metal on a carbide, nitride or boride, mostly measured as liquid drops and then raised by 28% (the median by which the solid metals' calculated surface energies exceed their liquids' measured surface tensions), were 1.3 J/m² too high on average, and their differences hardly beat predicting none (1.15 against 1.26 J/m²). The work functions of 41 faces, nearly all of elements, were 0.31 eV off, and 0.11 eV too low on average. Works between other compounds, and the distance, are unchecked. About a fifth of the library was added after this comparison: most of its magnets, ordered alloys and semimetals, every crystal of over 24 atoms, and those with Pr, Nd or a noble gas.", "properties": {"work of separation": {"bar": "missed, with an error in a change of 1.18 J/m², against a bar of 0.45 and 1.44 for predicting no change", "least_change_taken_as_resolved": "1.45 J/m²"}, "contact potential": {"bar": "missed, with an error in a change of 0.41 eV, against a bar of 0.30 and 0.82 for predicting no change", "least_change_taken_as_resolved": "0.45 eV"}}}, "warnings": ["Under this face, TiW's ordered cell has planes with unlike shares of Ti and W, where a random alloy's are alike. So its bare levels and the values belong to this ordering and ending, and needn't be the alloy's.", "TiW is a small ordered cell, which stands for a crystal whose mixed atoms are usually disordered.", "Nothing tests how far the two crystals would react in time, or whether this interface could be grown. Other faces, endings or oxygen contents can give very different values."], "caution": "Some of these results are doubtful; see the notes after them.", "substrate": {"formula": "NbPd3", "space_group": "I4/mmm", "lattice_lengths_A": [3.896, 3.896, 7.995], "face": "(101)", "cells_in_the_ending": 1, "outer_planes_before_relaxing": "Nb, Pd at 0.9 Å, Pd at 1.8 Å, Pd at 2.6 Å", "on_the_relaxed_bare_face": "each element's outermost atom lies at a depth of 0.0 Å for Pd and 1.1 Å for Nb", "bare_work_function_eV": 4.08}, "film": {"formula": "TiW", "space_group": "Fd-3m", "lattice_lengths_A": [6.341, 6.341, 6.341], "face": "(111)", "cells_in_the_ending": 1, "outer_planes_before_relaxing": "W, W at 0.9 Å, Ti at 1.8 Å, Ti at 2.7 Å", "on_the_relaxed_bare_face": "each element's outermost atom lies at a depth of 0.0 Å for W and 1.4 Å for Ti", "note": "The lattice lengths are the unstrained crystal's, and the bare levels the strained film's.", "bare_work_function_eV": 4.47}, "fit": "4 cells of TiW(111) on 4 of NbPd₃(101), with [1-21] along [010], in 69.3 Å² and 128 atoms; the film is strained by +0.3% and −0.8% in the plane and +0.3% along its normal", "values": {"work_of_separation_J_per_m2": 5.05, "shortest_distance_across_A": 2.58, "contact_potential_eV": 0.38}, "standard_errors": {"work_of_separation_J_per_m2": 0.17, "shortest_distance_across_A": 0.03, "contact_potential_eV": 0.6}, "definitions": {"work_of_separation_J_per_m2": "The energy to part the interface into two relaxed slabs, with the film still strained.", "shortest_distance_across_A": "The shortest distance between an atom of the substrate and one of the film.", "contact_potential_eV": "The film's work function less the substrate's, on the bare faces that join.", "standard_errors": "Rough allowances for tied endings or joined cells, a field in a slab, charge in r²SCAN's bands or a semimetal's gap on the k-mesh. They aren't statistical, and leave out the method's own error."}, "search": ["the learned potential PET-MAD, with D3's dispersion, relaxed 72 placings of 9 pairs of endings, and has a work of separation of 5.66 J/m² for this one, against its own bare slabs", "NbPd₃ ends, before relaxing and in one cell of its face, in Nb, Pd at 0.9 Å, Pd at 1.8 Å, Pd at 2.6 Å", "TiW ends, before relaxing and in one cell of its face, in W, W at 0.9 Å, Ti at 1.8 Å, Ti at 2.7 Å", "TiW's indices are on its ordered cell's axes, and its (111) is the (111) face of its parent bcc"], "other_endings": ["with TiW ending in Ti, Ti at 0.9 Å, W at 1.8 Å, W at 2.7 Å, the search's own cells rank 0.04 J/m² behind in the same DFT, and that pair was taken no further", "with TiW ending in Ti, W at 0.9 Å, W at 1.8 Å, Ti at 2.7 Å, the search's own cells rank 0.09 J/m² behind in the same DFT, and that pair was taken no further", "another pair of endings ties with the first, in this ranking or in the potential's alone, so its values could have come first"], "bonding": "shortest distance across 2.58 Å (W–Pd, the film's atom first); contacts within 1.17 times their covalent radii and 0.7 Å of both atoms' shortest: W–Pd 23.1 per nm² at 2.58–3.29 Å, W–Nb 30.3 per nm² at 2.67–3.34 Å, Ti–Nb 5.8 per nm² at 2.78–2.95 Å", "structure": {"cell_A": [[-7.793, 0.0, 0.0], [0.0, -8.894, 0.0], [0.0, 0.0, 40.96]], "symbols": "Pd Pd Pd Nb Pd Pd Pd Nb Pd Pd Pd Nb Pd Pd Pd Nb Pd Pd Pd Nb Pd Pd Pd Nb Pd Pd Pd Nb Pd Pd Pd Nb Pd Pd Pd Nb Pd Pd Pd Nb Pd Pd Pd Nb Pd Pd Pd Nb Pd Pd Pd Nb Pd Pd Pd Nb Pd Pd Pd Nb Pd Pd Pd Nb Ti Ti W W Ti Ti W W Ti Ti W W Ti Ti W W Ti Ti W W Ti Ti W W Ti Ti W W Ti Ti W W Ti Ti W W Ti Ti W W Ti Ti W W Ti Ti W W Ti Ti W W Ti Ti W W Ti Ti W W Ti Ti W W", "substrate_atoms": 64, "positions_from_the_learned_potential_A": [[-3.9, -4.19, 6.62], [-3.9, -1.51, 7.36], [-1.95, -3.29, 8.26], [-1.95, -0.67, 8.99], [-3.9, -2.47, 10.0], [-1.95, -4.26, 10.84], [-1.95, -1.62, 11.69], [-3.9, -3.41, 12.57], [-3.9, -0.76, 13.45], [-2.01, -2.59, 14.29], [-3.9, -4.37, 15.26], [-3.82, -1.7, 16.21], [-2.04, -3.5, 17.0], [-1.72, -0.82, 17.92], [-4.14, -0.74, 19.11], [-6.51, -5.13, 19.8], [-1.95, -8.64, 6.62], [-1.95, -5.96, 7.36], [-0.0, -7.74, 8.26], [-0.0, -5.11, 8.99], [-1.95, -6.92, 10.0], [-0.0, -8.7, 10.84], [0.0, -6.06, 11.69], [-1.95, -7.86, 12.57], [-1.95, -5.21, 13.45], [-0.01, -7.0, 14.26], [-1.96, -8.84, 15.16], [-2.04, -6.17, 16.1], [-7.78, -7.94, 16.72], [-0.16, -5.34, 17.64], [-0.54, -7.41, 19.22], [-3.01, -7.32, 19.67], [-0.0, -4.19, 6.62], [-0.0, -1.51, 7.36], [-5.85, -3.29, 8.26], [-5.85, -0.67, 8.99], [-0.0, -2.47, 10.0], [-5.85, -4.26, 10.84], [-5.84, -1.62, 11.69], [0.0, -3.41, 12.57], [0.0, -0.76, 13.45], [-5.82, -2.57, 14.4], [-0.0, -4.35, 15.16], [-0.15, -1.8, 15.98], [-5.78, -3.68, 17.11], [-6.09, -1.07, 17.47], [-0.04, -2.9, 18.91], [-2.74, -2.93, 19.61], [-5.85, -8.64, 6.62], [-5.85, -5.96, 7.36], [-3.9, -7.74, 8.26], [-3.9, -5.11, 8.99], [-5.85, -6.92, 10.0], [-3.9, -8.7, 10.84], [-3.9, -6.06, 11.69], [-5.84, -7.86, 12.57], [-5.84, -5.21, 13.45], [-3.88, -6.99, 14.3], [-5.79, -8.76, 15.12], [-5.81, -6.12, 16.05], [-3.76, -7.92, 16.91], [-3.84, -5.11, 18.55], [-5.74, -7.31, 18.41], [-6.79, -0.6, 19.92], [-5.35, -2.91, 34.34], [-2.76, -2.91, 33.47], [-4.06, -5.13, 32.72], [-5.37, -2.9, 31.76], [-2.77, -2.9, 30.82], [-4.07, -5.13, 29.9], [-5.37, -2.9, 29.0], [-2.77, -2.9, 28.09], [-4.07, -5.13, 27.17], [-5.37, -2.9, 26.25], [-2.77, -2.92, 25.32], [-4.06, -5.11, 24.4], [-5.36, -2.92, 23.47], [-2.77, -2.91, 22.48], [-4.05, -5.09, 21.58], [-5.37, -2.89, 20.7], [-5.35, -7.35, 34.34], [-2.76, -7.36, 33.47], [-4.06, -0.68, 32.72], [-5.37, -7.35, 31.76], [-2.77, -7.35, 30.82], [-4.07, -0.68, 29.9], [-5.37, -7.35, 29.0], [-2.77, -7.35, 28.09], [-4.07, -0.68, 27.17], [-5.37, -7.35, 26.25], [-2.79, -7.34, 25.34], [-4.08, -0.7, 24.45], [-5.38, -7.34, 23.59], [-2.8, -7.34, 22.54], [-4.1, -0.71, 21.77], [-5.41, -7.37, 21.01], [-1.45, -5.13, 34.34], [-6.65, -5.13, 33.47], [-0.16, -7.35, 32.72], [-1.47, -5.13, 31.76], [-6.67, -5.13, 30.82], [-0.17, -7.35, 29.9], [-1.48, -5.13, 29.0], [-6.67, -5.13, 28.09], [-0.18, -7.35, 27.17], [-1.48, -5.13, 26.25], [-6.67, -5.11, 25.33], [-0.21, -7.34, 24.46], [-1.49, -5.11, 23.45], [-6.66, -5.1, 22.55], [-0.23, -7.33, 21.8], [-1.47, -5.12, 20.67], [-1.45, -0.68, 34.34], [-6.65, -0.68, 33.47], [-0.16, -2.9, 32.72], [-1.47, -0.68, 31.76], [-6.67, -0.68, 30.82], [-0.17, -2.9, 29.9], [-1.48, -0.68, 29.0], [-6.67, -0.68, 28.09], [-0.18, -2.9, 27.17], [-1.48, -0.68, 26.25], [-6.68, -0.69, 25.35], [-0.18, -2.91, 24.4], [-1.51, -0.69, 23.51], [-6.71, -0.7, 22.61], [-0.19, -2.92, 21.63], [-1.56, -0.69, 20.79]], "relaxed_positions_A": [[-3.9, -4.19, 6.62], [-3.9, -1.51, 7.36], [-1.95, -3.29, 8.26], [-1.95, -0.67, 8.99], [-3.9, -2.47, 10.0], [-1.95, -4.26, 10.84], [-1.95, -1.62, 11.69], [-3.9, -3.41, 12.57], [-3.9, -0.76, 13.45], [-2.0, -2.59, 14.29], [-3.91, -4.37, 15.27], [-3.83, -1.7, 16.19], [-2.03, -3.45, 16.99], [-1.72, -0.8, 17.98], [-4.16, -0.75, 19.14], [-6.38, -5.05, 19.7], [-1.95, -8.64, 6.62], [-1.95, -5.96, 7.36], [-0.0, -7.74, 8.26], [-0.0, -5.11, 8.99], [-1.95, -6.92, 10.0], [-0.0, -8.7, 10.84], [0.0, -6.06, 11.69], [-1.95, -7.86, 12.57], [-1.95, -5.21, 13.45], [-0.02, -7.0, 14.27], [-1.96, -8.83, 15.18], [-2.02, -6.16, 16.09], [-7.77, -7.94, 16.74], [-0.21, -5.34, 17.69], [-0.56, -7.4, 19.25], [-3.05, -7.31, 19.65], [-0.0, -4.19, 6.62], [-0.0, -1.51, 7.36], [-5.85, -3.29, 8.26], [-5.85, -0.67, 8.99], [-0.0, -2.47, 10.0], [-5.85, -4.26, 10.84], [-5.84, -1.62, 11.69], [0.0, -3.41, 12.57], [0.0, -0.76, 13.45], [-5.82, -2.56, 14.4], [-0.01, -4.34, 15.18], [-0.14, -1.76, 15.98], [-5.81, -3.7, 17.12], [-6.07, -1.09, 17.47], [-0.05, -2.89, 18.92], [-2.76, -2.95, 19.57], [-5.85, -8.64, 6.62], [-5.85, -5.96, 7.36], [-3.9, -7.74, 8.26], [-3.9, -5.11, 8.99], [-5.85, -6.92, 10.0], [-3.9, -8.7, 10.84], [-3.9, -6.06, 11.69], [-5.84, -7.86, 12.57], [-5.84, -5.21, 13.45], [-3.87, -6.99, 14.3], [-5.8, -8.75, 15.11], [-5.83, -6.13, 16.04], [-3.76, -7.91, 16.92], [-3.74, -5.16, 18.4], [-5.74, -7.29, 18.45], [-6.82, -0.58, 19.86], [-5.31, -2.88, 34.35], [-2.72, -2.88, 33.48], [-4.02, -5.1, 32.73], [-5.33, -2.88, 31.77], [-2.73, -2.88, 30.82], [-4.03, -5.1, 29.91], [-5.33, -2.88, 29.01], [-2.73, -2.88, 28.09], [-4.03, -5.1, 27.18], [-5.33, -2.88, 26.26], [-2.74, -2.89, 25.33], [-4.04, -5.09, 24.43], [-5.35, -2.89, 23.54], [-2.77, -2.89, 22.53], [-4.04, -5.06, 21.59], [-5.37, -2.83, 20.78], [-5.31, -7.33, 34.35], [-2.72, -7.33, 33.48], [-4.02, -0.65, 32.73], [-5.33, -7.32, 31.77], [-2.73, -7.32, 30.82], [-4.03, -0.65, 29.91], [-5.33, -7.32, 29.01], [-2.73, -7.32, 28.09], [-4.03, -0.65, 27.18], [-5.33, -7.32, 26.26], [-2.75, -7.31, 25.35], [-4.06, -0.67, 24.48], [-5.37, -7.31, 23.61], [-2.78, -7.3, 22.55], [-4.1, -0.67, 21.78], [-5.42, -7.35, 21.07], [-1.41, -5.1, 34.35], [-6.61, -5.11, 33.48], [-0.12, -7.32, 32.73], [-1.43, -5.1, 31.77], [-6.63, -5.1, 30.82], [-0.13, -7.32, 29.91], [-1.44, -5.1, 29.01], [-6.63, -5.1, 28.09], [-0.14, -7.32, 27.18], [-1.44, -5.1, 26.26], [-6.64, -5.08, 25.34], [-0.19, -7.31, 24.48], [-1.47, -5.08, 23.47], [-6.66, -5.07, 22.58], [-0.21, -7.3, 21.8], [-1.44, -5.09, 20.71], [-1.41, -0.66, 34.35], [-6.61, -0.66, 33.48], [-0.12, -2.88, 32.73], [-1.43, -0.65, 31.77], [-6.63, -0.65, 30.82], [-0.13, -2.88, 29.91], [-1.44, -0.65, 29.01], [-6.63, -0.65, 28.09], [-0.14, -2.88, 27.18], [-1.44, -0.65, 26.26], [-6.65, -0.66, 25.36], [-0.16, -2.89, 24.45], [-1.5, -0.66, 23.55], [-6.72, -0.69, 22.63], [-0.2, -2.9, 21.65], [-1.58, -0.69, 20.84]], "largest_force_eV_per_A": 0.052}, "notes_on_the_results": {"warnings": ["The joined cell has rearranged, moving an atom of Pd in NbPd₃ by 2.0 Å, and another search could end elsewhere.", "Alone, the slab of NbPd₃ has rearranged, moving an atom of Pd by 2.8 Å. Its bare levels are that slab's, and the work is measured against it.", "The method joins the film to the table's slab again only where under 0.5 J/m² of work is left, so this joined cell is the search's own, and may not be the lowest. A lower one would have a higher work, and could have another line-up and dipole.", "The comparison with measurements had each search's own bare slabs and joined cell, so it doesn't test a work that is found this way."]}, "run_times": ["structure search with the learned potential PET-MAD and D3 (128 atoms): 455 s on 16 vCPUs (AMD EPYC).", "r²SCAN+rVV10 relaxation of a slab in our DFT code, 7 runs (64 to 128 atoms): 52 to 430 s each on 16 vCPUs (AMD EPYC, Intel Xeon).", "r²SCAN+rVV10 single point of a slab in our DFT code, 7 runs (64 to 128 atoms): 51 to 1,126 s each on 16 vCPUs (Intel Xeon).", "r²SCAN+rVV10 single point of the table's slab in our DFT code (64 atoms): 86 s on 16 vCPUs (Intel Xeon)."]}